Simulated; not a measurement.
{"formula": "CdZn2O3", "space_group": "Cc", "property": "infrared spectrum", "method": {"name": "r²SCAN, from the harmonic vibrations at Γ and the Born charges", "program": "dft", "known_error": "In our tests of r²SCAN on 200 measured infrared and Raman lines of 41 crystals, half of the frequencies were within 1.6% and nine in ten within 7%, soft ones worst, but no intensity was compared with a measurement."}, "notes": ["By symmetry, the optical modes are 16A′ + 17A″, seen in both Raman and infrared spectra.", "Only a few kinds of bond are examined in naming a mode's motion, so it may also stretch others.", "The lines are at their harmonic, transverse frequencies. Stability away from Γ wasn't calculated. Intensities are areas, averaged over directions and for a mole of the formula as it's written. A relative one has the largest as 100. Brackets give the direction of the field that is absorbed. Only the main shares of the kinetic energy are given.", "The remaining notes are on the crystal's structure and ground state.", "The gap of an oxide of Zn, Cd, In or tetravalent Sn in r²SCAN is often half the real one."], "caution": "Some of these results are doubtful; see the notes after them.", "structure": {"cell": {"a": 5.761, "b": 10.081, "c": 5.713, "beta": 108.58}, "sites": [["Cd", "4a", 0, 0.0876, 0], ["Zn", "4a", 0.0004, 0.4176, 0.0068], ["Zn", "4a", 0.0017, 0.2558, 0.508], ["O", "4a", 0.0987, 0.4189, 0.3716], ["O", "4a", 0.1405, 0.2671, 0.8741], ["O", "4a", 0.1429, 0.0986, 0.403]], "relaxed_in": "r²SCAN", "starting_structure": "a calculated one from the Alexandria database"}, "values": {"infrared_active_lines": 33, "strongest_line_cm-1": 370, "its_intensity_km_per_mol": 1051, "total_intensity_km_per_mol": 3247, "highest_polar_longitudinal_frequency_cm-1": 543, "lines": [{"frequency_cm-1": 62, "symmetry": "A″ (∥ b)", "relative_intensity": 0, "raman_active": true, "kinetic_energy": "Cd 67%, Zn 22%"}, {"frequency_cm-1": 70, "symmetry": "A′ (⊥ b)", "relative_intensity": 0, "raman_active": true, "kinetic_energy": "Cd 55%, Zn 34%"}, {"frequency_cm-1": 84, "symmetry": "A″ (∥ b)", "relative_intensity": 0, "raman_active": true, "kinetic_energy": "Cd 62%, Zn 29%"}, {"frequency_cm-1": 92, "symmetry": "A′ (⊥ b)", "relative_intensity": 0, "raman_active": true, "kinetic_energy": "Zn 46%, Cd 44%"}, {"frequency_cm-1": 109, "symmetry": "A′ (⊥ b)", "relative_intensity": 0, "raman_active": true, "kinetic_energy": "Zn 66%, Cd 25%"}, {"frequency_cm-1": 113, "symmetry": "A″ (∥ b)", "relative_intensity": 0, "raman_active": true, "kinetic_energy": "Zn 76%"}, {"frequency_cm-1": 132, "symmetry": "A″ (∥ b)", "relative_intensity": 0, "raman_active": true, "kinetic_energy": "Zn 51%, Cd 42%"}, {"frequency_cm-1": 140, "symmetry": "A′ (⊥ b)", "relative_intensity": 0, "raman_active": true, "kinetic_energy": "Zn 64%, Cd 28%"}, {"frequency_cm-1": 150, "symmetry": "A′ (⊥ b)", "relative_intensity": 0, "raman_active": true, "kinetic_energy": "Zn 74%, Cd 19%"}, {"frequency_cm-1": 152, "symmetry": "A″ (∥ b)", "relative_intensity": 0, "raman_active": true, "kinetic_energy": "Zn 74%, Cd 19%"}, {"frequency_cm-1": 216, "symmetry": "A″ (∥ b)", "relative_intensity": 0, "raman_active": true, "kinetic_energy": "Zn 73%, Cd 25%"}, {"frequency_cm-1": 218, "symmetry": "A′ (⊥ b)", "relative_intensity": 0, "raman_active": true, "kinetic_energy": "Zn 76%, Cd 21%"}, {"frequency_cm-1": 220, "symmetry": "A′ (⊥ b)", "relative_intensity": 0, "raman_active": true, "kinetic_energy": "Zn 86%"}, {"frequency_cm-1": 226, "symmetry": "A″ (∥ b)", "relative_intensity": 0, "raman_active": true, "kinetic_energy": "Zn 89%"}, {"frequency_cm-1": 245, "symmetry": "A″ (∥ b)", "relative_intensity": 0, "raman_active": true, "kinetic_energy": "Zn 92%"}, {"frequency_cm-1": 355, "symmetry": "A′ (⊥ b)", "relative_intensity": 89, "raman_active": true, "kinetic_energy": "O 85%"}, {"frequency_cm-1": 370, "symmetry": "A′ (⊥ b)", "relative_intensity": 100, "raman_active": true, "kinetic_energy": "O 82%", "motion": "stretches Zn–O"}, {"frequency_cm-1": 371, "symmetry": "A″ (∥ b)", "relative_intensity": 88, "raman_active": true, "kinetic_energy": "O 84%", "motion": "stretches Zn–O"}, {"frequency_cm-1": 391, "symmetry": "A″ (∥ b)", "relative_intensity": 5, "raman_active": true, "kinetic_energy": "O 89%"}, {"frequency_cm-1": 399, "symmetry": "A′ (⊥ b)", "relative_intensity": 3, "raman_active": true, "kinetic_energy": "O 89%"}, {"frequency_cm-1": 415, "symmetry": "A″ (∥ b)", "relative_intensity": 7, "raman_active": true, "kinetic_energy": "O 89%", "motion": "stretches Zn–O"}, {"frequency_cm-1": 417, "symmetry": "A′ (⊥ b)", "relative_intensity": 5, "raman_active": true, "kinetic_energy": "O 89%", "motion": "stretches Zn–O"}, {"frequency_cm-1": 436, "symmetry": "A″ (∥ b)", "relative_intensity": 1, "raman_active": true, "kinetic_energy": "O 91%", "motion": "stretches Zn–O"}, {"frequency_cm-1": 447, "symmetry": "A′ (⊥ b)", "relative_intensity": 3, "raman_active": true, "kinetic_energy": "O 90%", "motion": "stretches Zn–O"}, {"frequency_cm-1": 456, "symmetry": "A″ (∥ b)", "relative_intensity": 0, "raman_active": true, "kinetic_energy": "O 97%"}, {"frequency_cm-1": 469, "symmetry": "A′ (⊥ b)", "relative_intensity": 1, "raman_active": true, "kinetic_energy": "O 95%", "motion": "stretches Zn–O"}, {"frequency_cm-1": 479, "symmetry": "A′ (⊥ b)", "relative_intensity": 1, "raman_active": true, "kinetic_energy": "O 94%", "motion": "stretches Zn–O"}, {"frequency_cm-1": 479, "symmetry": "A″ (∥ b)", "relative_intensity": 0, "raman_active": true, "kinetic_energy": "O 95%", "motion": "stretches Zn–O"}, {"frequency_cm-1": 496, "symmetry": "A′ (⊥ b)", "relative_intensity": 2, "raman_active": true, "kinetic_energy": "O 95%", "motion": "stretches Zn–O"}, {"frequency_cm-1": 497, "symmetry": "A″ (∥ b)", "relative_intensity": 1, "raman_active": true, "kinetic_energy": "O 93%", "motion": "stretches Zn–O"}, {"frequency_cm-1": 524, "symmetry": "A″ (∥ b)", "relative_intensity": 0, "raman_active": true, "kinetic_energy": "O 98%", "motion": "stretches Zn–O"}, {"frequency_cm-1": 534, "symmetry": "A″ (∥ b)", "relative_intensity": 0, "raman_active": true, "kinetic_energy": "O 98%", "motion": "stretches Zn–O"}, {"frequency_cm-1": 537, "symmetry": "A′ (⊥ b)", "relative_intensity": 1, "raman_active": true, "kinetic_energy": "O 98%", "motion": "stretches Zn–O"}]}, "ground_state": {"method": "r²SCAN", "program": "dft", "energy_above_hull_meV_per_atom": 47, "magnetic_order": "none"}, "notes_on_the_results": {"notes": ["The second strongest line, at 355 cm⁻¹, is 89% as strong as the strongest, so a small error could make them change places.", "The Born charges, as means over directions and each element's atoms, are 2.29 for Cd, 2.17 for Zn and −2.21 for O."]}, "run_times": {"this_property": ["r²SCAN DFPT Γ-point phonons, permittivity and Born charges with their ground state (12 atoms, 294 k-points, further k-points of its own for the field's response): 6.1 min on 16 vCPUs (AMD EPYC)."]}}